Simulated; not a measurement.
{"material": "amorphous SiO₂/largely crystalline HfO₂ with an oxide layer of 50% Ag and 50% Lu, at 10.9×10¹⁴ cations/cm²", "family": "thinner and thicker dipole layers between amorphous silica and largely crystalline hafnia", "design": {"dopant": "Lu", "codopant": "Ag", "share": 50, "cations": 12}, "added_cations_1e14_per_cm2": {"Ag": 5.44, "Lu": 5.44}, "method": "Learned potentials made this structure. NEP89 quenched the two films, and PET-MAD relaxed them, and then, with every mass set to 25 u, melted the middle of the stack at 5000 K, held it at 3200 K for 4.5 ps, cooled it to 1400 K in 9 ps and then to 100 K, and relaxed it. r²SCAN at 500 eV (PAW, Γ point, dipole correction) then relaxed it for up to 12 steps, towards 0.12 eV/Å. Atoms tagged 0 stayed where the potentials put them, and those tagged 2 moved as one body. The undoped stacks' and crystalline oxides' values were calculated beforehand in the DFT code, with the same PAW files. A threshold shift is the vacuum step of a blank, which is the same stack with a layer of HfO₂, less this stack's. The blank's layer has as many cations as this one. What HSE06 adds to the blank is taken from a blank with eight. No cell was tested for whether bonds still join the silica to the hafnia.", "check_against_measurements": "At this dose the method failed its check. With La, Al and Y, mean shifts from the blank were 0.37 V off, where predicting no shift gives 0.29, though the three came out in the measured order. From the stack with no layer, which wasn't the check's zero, they were 0.20 V off. The measured values were interpolated or scaled from other doses, and the other elements and quantities are unchecked at this one. No measured shift was compared for Ag. No measured shift was compared for Lu.", "limits": "There is no silicon channel, gate metal or fixed charge, and the layer was put at the interface by hand. The potentials have no explicit long-range electrostatics. PET-MAD's energies favour large dipoles more than r²SCAN's do, so it probably exaggerates differences between layers. The slab's free faces can set its gap. The melt's height is fixed by an assumed volume for each oxide, which the added thickness mostly repeats.", "note": "This is one small glass. Its step scatters from glass to glass by 0.6 to 1.2 V, depending on the layer, so only the mean of many is a prediction. A state's shares are as the DFT code divides it among the atoms, and another division would give other shares.", "zero_of_the_shifts": "The blank only adds HfO₂ to HfO₂, which should shift nothing, yet its vacuum step lies 0.41 ± 0.05 V from that of the stack with no layer, for an unknown cause. So the zero of these shifts is unsure by about that much, and those from the blank were mostly more negative than the measured ones.", "threshold_shift_of_all_cells_V": {"mean": -1.001, "standard_error": 0.092, "cells": 122, "mean_from_the_stack_with_no_layer": -0.573}, "r2SCAN": {"vacuum_step_hafnia_less_silica_eV": -1.072, "slab_gap_eV": 2.548, "highest_filled_state_shares": {"Si": 0.01, "O": 0.43, "Hf": 0.01, "Ag": 0.53, "Lu": 0.02}, "lowest_empty_state_shares": {"Si": 0.02, "O": 0.44, "Hf": 0.02, "Ag": 0.46, "Lu": 0.05}, "threshold_shift_V": -0.443, "largest_force_left_eV_per_angstrom": 0.049, "dopants": {"Ag": {"effective_coordination_number": 2.73, "oxygen_bond_angstrom": 2.241, "share_of_its_oxygens_on_Si": 0.67, "share_of_its_oxygens_on_Hf": 0.5}, "Lu": {"effective_coordination_number": 4.66, "oxygen_bond_angstrom": 2.159, "share_of_its_oxygens_on_Si": 0.39, "share_of_its_oxygens_on_Hf": 0.65}}, "Si_O_Si_bridges": 42, "oxygens_on_one_Si": 12, "O_O_bonds": 0}, "structure_from_the_learned_potentials": {"cell_angstrom": [10.5, 10.5, 30.0], "elements": "Si Si O O O Si O Si Si O O Si O O Si O O O O O O Si O O Si Si Si Si O O O Si O O O O Si O Si O O O O O Si O O O Si O O Si O Si O O Si O O O Si O Si O O O O O Si O Si O Hf O Hf O O O O O O O O O Hf Hf Hf Hf O O O O O O O Hf Hf Hf O O O O O Hf Hf O O O O Hf O Hf O O O Hf O Hf Hf O Hf O O Hf O O O O Hf Hf Hf O Hf O O O O O Hf O Hf O O O O Ag O O O Ag O O Lu Lu Ag Lu Lu O Ag Ag O Ag O O Lu Lu O O", "tags": "110100111011100001001011010000100110001000000011011111000101111100111011111111111121212121222112112221222221222212122122121212212121112121111222111111111111111111111111", "positions_angstrom": [[9.164, 4.936, 12.556], [5.768, 7.558, 9.777], [6.332, 1.3, 5.411], [2.448, 1.682, 13.693], [5.314, 8.679, 8.619], [4.929, 1.329, 6.265], [4.197, 2.085, 11.818], [7.788, 3.221, 10.59], [1.062, 0.928, 13.184], [9.841, 3.925, 7.138], [7.524, 0.97, 15.938], [7.06, 9.361, 12.176], [0.852, 1.651, 11.712], [1.359, 10.039, 5.658], [8.41, 9.022, 7.605], [3.289, 8.158, 5.838], [5.456, 6.79, 6.634], [7.146, 8.985, 13.752], [3.045, 9.826, 7.851], [9.927, 9.384, 7.176], [4.516, 6.602, 10.232], [8.284, 3.799, 7.6], [10.254, 0.352, 9.763], [1.234, 9.802, 13.004], [10.483, 0.13, 6.303], [6.94, 5.187, 17.002], [7.74, 1.018, 6.186], [6.879, 6.454, 7.329], [4.402, 2.863, 6.345], [0.426, 1.409, 7.173], [9.02, 2.244, 10.88], [3.821, 6.833, 6.617], [3.861, 0.31, 5.575], [6.129, 0.254, 12.149], [9.351, 4.054, 13.926], [8.003, 7.577, 7.0], [0.567, 2.962, 7.564], [3.082, 6.84, 8.096], [10.494, 1.86, 10.343], [7.867, 2.301, 7.172], [8.279, 9.181, 9.197], [9.19, 0.723, 5.432], [6.716, 6.516, 8.948], [3.444, 5.372, 5.991], [4.472, 10.071, 8.624], [1.948, 3.514, 6.99], [8.031, 5.255, 15.826], [4.533, 0.204, 10.12], [2.856, 9.693, 6.221], [10.484, 4.746, 11.601], [2.405, 4.001, 12.329], [3.427, 5.808, 9.291], [6.361, 8.271, 11.139], [9.48, 4.541, 15.474], [8.104, 3.951, 9.192], [0.556, 2.949, 9.183], [3.469, 4.04, 6.94], [10.465, 1.111, 14.358], [7.447, 10.14, 6.967], [8.595, 9.682, 11.684], [3.343, 2.863, 12.97], [10.454, 8.314, 10.546], [1.554, 5.212, 11.679], [1.638, 6.569, 12.538], [3.98, 4.497, 8.446], [5.157, 0.792, 7.799], [2.153, 5.423, 10.178], [6.428, 2.31, 10.503], [5.336, 1.251, 11.075], [7.414, 4.981, 6.904], [9.465, 9.519, 10.256], [7.831, 4.343, 11.773], [7.712, 6.637, 20.444], [0.074, 5.686, 15.62], [7.586, 1.259, 20.447], [2.357, 5.382, 20.694], [7.0, 0.238, 18.554], [3.056, 5.786, 16.757], [4.401, 7.678, 14.67], [2.355, 0.084, 20.713], [6.058, 5.41, 20.771], [9.396, 2.567, 20.879], [2.404, 9.588, 24.58], [5.883, 7.893, 20.886], [2.402, 2.903, 23.055], [4.253, 7.445, 16.665], [5.901, 8.152, 23.06], [9.502, 9.111, 18.96], [4.152, 6.749, 22.574], [5.921, 2.646, 20.979], [9.403, 9.584, 24.585], [7.652, 9.271, 22.768], [2.401, 1.527, 24.527], [9.341, 5.382, 20.499], [7.564, 2.62, 18.906], [4.154, 0.238, 24.152], [2.383, 9.127, 19.199], [6.146, 1.667, 17.313], [2.402, 6.778, 24.53], [0.652, 9.271, 22.764], [0.655, 6.75, 22.573], [4.632, 2.337, 18.826], [0.652, 4.021, 22.762], [5.902, 2.904, 23.055], [7.653, 0.237, 24.153], [2.4, 4.336, 24.581], [7.65, 6.751, 22.574], [0.562, 7.753, 18.862], [4.151, 1.5, 22.571], [7.653, 5.487, 24.153], [0.655, 1.499, 22.569], [9.402, 2.903, 23.054], [4.276, 4.954, 19.058], [5.904, 4.332, 24.584], [5.883, 0.074, 20.764], [4.152, 5.487, 24.155], [7.654, 1.499, 22.57], [5.814, 9.15, 19.199], [0.653, 5.487, 24.152], [9.403, 6.774, 24.527], [0.637, 1.235, 20.385], [4.153, 4.022, 22.766], [2.39, 7.888, 20.839], [9.402, 8.153, 23.059], [5.639, 9.033, 17.034], [4.155, 9.274, 22.763], [9.402, 1.523, 24.523], [9.579, 3.314, 16.559], [2.403, 8.154, 23.057], [4.121, 1.17, 20.487], [0.653, 0.238, 24.151], [4.066, 10.259, 18.939], [4.159, 6.421, 20.492], [0.684, 2.481, 18.836], [5.902, 9.581, 24.589], [9.436, 7.907, 20.884], [9.403, 4.334, 24.582], [2.479, 2.588, 20.846], [5.94, 3.932, 19.414], [4.369, 3.554, 13.982], [0.612, 6.428, 20.464], [5.903, 1.522, 24.522], [7.653, 4.022, 22.765], [5.9, 6.773, 24.53], [9.226, 9.565, 16.96], [4.256, 5.677, 14.01], [6.16, 3.751, 17.094], [0.747, 10.3, 18.798], [2.436, 8.482, 17.071], [2.97, 8.844, 13.762], [7.672, 8.074, 18.953], [0.73, 5.194, 18.668], [1.182, 6.583, 17.066], [9.648, 1.188, 16.211], [3.157, 10.37, 16.214], [7.357, 9.328, 15.914], [9.484, 3.809, 18.995], [7.537, 5.274, 18.551], [3.729, 3.717, 16.219], [6.865, 6.633, 13.978], [4.2, 7.69, 18.888], [5.263, 0.841, 14.197], [4.583, 1.455, 16.145], [5.974, 6.392, 16.681], [2.416, 3.886, 19.143], [0.096, 7.948, 12.529], [9.253, 0.099, 20.292], [8.984, 6.507, 12.903]]}, "structure_after_r2SCAN": {"cell_angstrom": [10.5, 10.5, 30.0], "elements": "Si Si O O O Si O Si Si O O Si O O Si O O O O O O Si O O Si Si Si Si O O O Si O O O O Si O Si O O O O O Si O O O Si O O Si O Si O O Si O O O Si O Si O O O O O Si O Si O Hf O Hf O O O O O O O O O Hf Hf Hf Hf O O O O O O O Hf Hf Hf O O O O O Hf Hf O O O O Hf O Hf O O O Hf O Hf Hf O Hf O O Hf O O O O Hf Hf Hf O Hf O O O O O Hf O Hf O O O O Ag O O O Ag O O Lu Lu Ag Lu Lu O Ag Ag O Ag O O Lu Lu O O", "tags": "110100111011100001001011010000100110001000000011011111000101111100111011111111111121212121222112112221222221222212122122121212212121112121111222111111111111111111111111", "positions_angstrom": [[9.117, 5.002, 12.39], [5.769, 7.561, 9.771], [6.332, 1.3, 5.411], [2.472, 1.714, 13.619], [5.314, 8.679, 8.619], [4.929, 1.329, 6.265], [4.156, 2.123, 11.711], [7.754, 3.206, 10.563], [1.06, 0.992, 13.141], [9.841, 3.925, 7.138], [7.61, 1.167, 15.74], [7.078, 9.413, 12.112], [0.836, 1.679, 11.67], [1.359, 10.039, 5.658], [8.41, 9.022, 7.605], [3.289, 8.158, 5.838], [5.456, 6.79, 6.634], [7.199, 9.043, 13.674], [3.045, 9.826, 7.851], [9.927, 9.384, 7.176], [4.521, 6.599, 10.233], [8.284, 3.799, 7.6], [10.24, 0.379, 9.71], [1.186, 9.865, 12.975], [10.483, 0.13, 6.303], [6.966, 5.389, 16.745], [7.74, 1.018, 6.186], [6.879, 6.454, 7.329], [4.402, 2.863, 6.345], [0.426, 1.409, 7.173], [8.988, 2.235, 10.87], [3.821, 6.833, 6.617], [3.861, 0.31, 5.575], [6.129, 0.289, 12.072], [9.398, 4.154, 13.761], [8.003, 7.577, 7.0], [0.567, 2.962, 7.564], [3.082, 6.84, 8.096], [10.466, 1.873, 10.319], [7.867, 2.301, 7.172], [8.279, 9.181, 9.197], [9.19, 0.723, 5.432], [6.716, 6.516, 8.948], [3.444, 5.372, 5.991], [4.472, 10.071, 8.624], [1.948, 3.514, 6.99], [8.028, 5.473, 15.544], [4.485, 0.194, 10.111], [2.856, 9.693, 6.221], [10.412, 4.8, 11.414], [2.285, 3.981, 12.239], [3.436, 5.812, 9.283], [6.372, 8.291, 11.118], [9.489, 4.762, 15.261], [8.104, 3.951, 9.192], [0.556, 2.949, 9.183], [3.469, 4.04, 6.94], [10.499, 1.246, 14.322], [7.447, 10.14, 6.967], [8.608, 9.744, 11.633], [3.313, 2.913, 12.86], [10.49, 8.359, 10.532], [1.484, 5.218, 11.588], [1.588, 6.551, 12.481], [3.98, 4.497, 8.446], [5.157, 0.792, 7.799], [2.136, 5.44, 10.121], [6.395, 2.311, 10.424], [5.302, 1.27, 11.013], [7.414, 4.981, 6.904], [9.483, 9.543, 10.227], [7.762, 4.351, 11.717], [7.756, 6.819, 20.152], [0.04, 5.965, 15.34], [7.628, 1.433, 20.164], [2.407, 5.546, 20.402], [7.044, 0.413, 18.274], [3.082, 5.971, 16.472], [4.472, 7.79, 14.378], [2.4, 0.254, 20.427], [6.118, 5.587, 20.492], [9.466, 2.75, 20.585], [2.465, 9.752, 24.288], [5.938, 8.065, 20.592], [2.463, 3.067, 22.763], [4.289, 7.643, 16.372], [5.963, 8.316, 22.768], [9.568, 9.275, 18.729], [4.214, 6.913, 22.282], [5.989, 2.823, 20.693], [9.465, 9.748, 24.293], [7.713, 9.435, 22.476], [2.463, 1.691, 24.235], [9.392, 5.576, 20.225], [7.616, 2.794, 18.613], [4.216, 0.402, 23.86], [2.439, 9.305, 18.93], [6.202, 1.87, 17.046], [2.464, 6.942, 24.238], [0.714, 9.435, 22.472], [0.716, 6.914, 22.281], [4.68, 2.526, 18.566], [0.713, 4.185, 22.47], [5.964, 3.068, 22.763], [7.715, 0.401, 23.861], [2.461, 4.5, 24.289], [7.712, 6.915, 22.282], [0.632, 7.932, 18.605], [4.212, 1.664, 22.279], [7.714, 5.651, 23.861], [0.716, 1.663, 22.277], [9.464, 3.067, 22.762], [4.329, 5.139, 18.781], [5.965, 4.496, 24.292], [5.935, 0.246, 20.481], [4.213, 5.651, 23.863], [7.715, 1.663, 22.278], [5.851, 9.328, 18.917], [0.714, 5.651, 23.86], [9.464, 6.938, 24.235], [0.688, 1.415, 20.094], [4.214, 4.186, 22.474], [2.453, 8.056, 20.564], [9.464, 8.317, 22.767], [5.629, 9.24, 16.761], [4.217, 9.438, 22.471], [9.464, 1.687, 24.231], [9.612, 3.586, 16.386], [2.465, 8.318, 22.765], [4.171, 1.344, 20.199], [0.715, 0.402, 23.859], [4.112, 10.442, 18.664], [4.208, 6.597, 20.204], [0.714, 2.627, 18.501], [5.963, 9.745, 24.297], [9.487, 8.092, 20.596], [9.464, 4.498, 24.29], [2.516, 2.756, 20.546], [5.99, 4.117, 19.14], [4.364, 3.664, 13.792], [0.671, 6.594, 20.191], [5.965, 1.686, 24.23], [7.714, 4.186, 22.473], [5.961, 6.937, 24.238], [9.317, 9.735, 16.744], [4.196, 5.779, 13.735], [6.202, 3.95, 16.82], [0.791, 10.48, 18.521], [2.474, 8.677, 16.793], [3.012, 8.975, 13.545], [7.721, 8.261, 18.65], [0.776, 5.369, 18.383], [1.219, 6.775, 16.803], [9.729, 1.392, 16.178], [3.147, 10.594, 15.957], [7.431, 9.51, 15.768], [9.528, 4.004, 18.726], [7.6, 5.458, 18.277], [3.721, 3.903, 16.013], [6.761, 6.676, 13.673], [4.229, 7.874, 18.609], [5.282, 0.903, 14.08], [4.584, 1.692, 15.946], [5.992, 6.597, 16.487], [2.472, 4.055, 18.841], [0.082, 7.972, 12.524], [9.299, 0.283, 20.023], [8.916, 6.571, 12.709]]}, "run_times": ["melt and quench of 2 cells with the learned potential PET-MAD, 64 runs (168 atoms): 2,308 to 5,326 s each on 4 vCPUs (AMD EPYC, Intel Xeon).", "r²SCAN relaxation, 125 runs (168 atoms): 147 to 1,434 s each on 16 vCPUs (AMD EPYC, Intel Xeon).", "HSE06 single point, 4 runs (168 atoms): 546 to 1,213 s each on 16 vCPUs (AMD EPYC, Intel Xeon)."]}